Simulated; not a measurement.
{"material": "amorphous Si₅₀K₃₀P₂₀ oxide", "nominal_atomic_percent": {"K": 11.32, "O": 62.26, "P": 7.55, "Si": 18.87}, "how_its_cells_were_made": "The learned potential PET-MAD-S 1.6 cooled 6 melts of about 100 atoms (starting temperature 3200 to 4400 K) at 70 to 97 K/ps, with its pressure corrected to DFT's, to 45% of their starting temperature, and then to 300 K in a few ps. VASP, in r²SCAN+rVV10 without spin, then relaxed each glass's atoms and volume at 0 K. Springs kept the hot anions from pairing. So fast a quench leaves more disorder than a real glass has, and the composition may really crystallise or unmix.", "cell": "Number 4 of 6. One cell's values scatter about the glass's.", "atoms_in_the_cell": {"K": 12, "O": 64, "P": 8, "Si": 19}, "structure": {"method": "A learned potential's quench, last relaxed in r²SCAN+rVV10 by our DFT code.", "cubic_cell_side_angstrom": 11.62, "positions_angstrom": {"K": [[8.83, 4.19, 10.88], [2.39, 1.74, 9.33], [7.11, 11.02, 7.96], [9.62, 7.5, 5.42], [10.75, 10.44, 2.0], [4.84, 8.64, 3.51], [1.44, 9.46, 4.54], [10.29, 8.44, 8.99], [0.5, 4.17, 0.54], [3.96, 5.33, 10.08], [9.5, 0.2, 10.72], [4.05, 0.79, 4.28]], "O": [[8.99, 1.44, 7.3], [2.63, 7.46, 2.46], [6.66, 2.79, 7.23], [2.57, 10.27, 9.91], [8.4, 11.11, 1.41], [6.34, 0.72, 0.77], [6.91, 0.55, 3.18], [10.5, 9.86, 4.58], [9.2, 9.81, 6.82], [6.7, 4.68, 8.87], [7.63, 9.41, 9.86], [11.31, 4.68, 7.91], [4.0, 4.27, 5.34], [1.45, 4.11, 9.87], [5.46, 6.43, 5.03], [4.45, 5.83, 7.37], [9.46, 1.41, 3.13], [11.17, 6.24, 3.16], [4.82, 6.73, 1.02], [10.1, 2.33, 0.63], [3.28, 4.44, 1.05], [10.68, 3.63, 2.9], [7.25, 2.33, 9.61], [6.39, 5.12, 11.51], [9.01, 3.97, 6.74], [2.76, 8.53, 7.42], [1.56, 6.44, 8.47], [7.03, 6.06, 2.12], [2.25, 2.23, 1.5], [2.28, 6.49, 0.39], [7.04, 6.4, 7.12], [2.35, 6.38, 5.96], [4.35, 2.38, 0.17], [6.33, 4.31, 3.89], [1.47, 0.16, 0.14], [6.29, 7.06, 9.37], [8.56, 11.38, 5.04], [1.62, 11.56, 2.89], [2.05, 9.26, 0.56], [9.49, 7.98, 2.45], [6.88, 7.63, 0.17], [3.84, 10.17, 5.55], [4.99, 9.04, 10.42], [11.11, 2.47, 6.46], [10.79, 0.09, 6.21], [7.85, 2.22, 5.03], [6.07, 10.13, 1.97], [2.27, 4.17, 7.38], [11.54, 9.95, 10.63], [4.83, 3.01, 8.91], [3.79, 0.15, 1.33], [0.12, 7.85, 1.4], [4.48, 10.38, 8.18], [4.42, 2.83, 2.69], [0.25, 7.96, 6.64], [8.16, 3.51, 2.1], [10.09, 5.98, 0.9], [8.82, 5.25, 3.9], [5.32, 8.36, 6.8], [4.02, 5.56, 3.1], [4.69, 0.09, 10.42], [8.71, 6.22, 9.02], [11.02, 4.82, 5.27], [11.16, 1.02, 8.56]], "P": [[7.29, 6.1, 8.65], [6.98, 11.28, 1.8], [9.76, 10.55, 5.66], [3.63, 2.99, 1.46], [10.56, 1.23, 7.25], [6.29, 3.1, 8.78], [6.3, 6.31, 0.74], [10.46, 7.02, 1.9]], "Si": [[10.43, 4.94, 3.77], [6.53, 8.44, 10.36], [4.94, 5.05, 4.27], [1.62, 7.39, 7.1], [10.64, 4.05, 6.63], [9.61, 2.66, 2.07], [4.02, 9.41, 6.91], [7.58, 4.75, 2.97], [8.21, 0.98, 4.03], [4.17, 10.28, 9.77], [8.11, 2.65, 6.55], [3.4, 6.09, 1.67], [1.22, 4.83, 8.52], [1.38, 10.28, 11.05], [1.72, 7.82, 1.15], [3.22, 5.12, 6.5], [4.82, 0.78, 0.26], [5.51, 6.79, 6.6], [2.19, 0.52, 1.56]]}}, "density": {"method": "The volume that VASP's r²SCAN+rVV10 gave after the learned potential's quench.", "known_error": "It was 4% from the measured density (root mean square) in 45 oxide glasses and dense films.", "g_per_cm3": 2.41}, "thermal_conductivity": {"method": "Calculated by the harmonic theory of Allen and Feldman, in r²SCAN+rVV10 without spin, by our plane-wave PAW DFT code. That relaxed the cell's atoms again at its volume, to 0.003 eV/Å, and found its force constants by perturbation theory, at 500 eV and Γ. They were interpolated to 4×4×4 wavevectors, with the long-ranged forces of the Born charges. A mode's diffusivity sums its couplings to the others by the heat flux, and we gave that sum's delta function a Gaussian's standard deviation of 1.3 meV, which is four spacings of the lower half of the modes. The modes have Bose–Einstein statistics, and the structure is frozen at every temperature. Anharmonicity, the long free paths of sound waves, any electrons' heat and a film's interfaces are left out.", "known_error": "It usually reads low, and it failed its check on films. For about 55 bulk oxide glasses at room temperature, it gave a median 0.8 of the measured value, and 0.65 to 1.1 for eight in ten. About a quarter of those were measured as diffusivities, which we multiplied by our own heat capacities. For 19 oxide and nitride films the median was 0.8 too, but that range was 0.5 to 1.6, and it predicted the changes between one laboratory's films no better than assuming none. In–Zn and In–Ga–Zn oxides read 0.45 to 0.75, and no oxide of Hf or Zr could be checked. Other temperatures are nearly unchecked, and the cold values can be much lower still, as Si₃N₄'s was at 100 K.", "at_300_k_w_per_m_k": 0.515, "along_x_y_and_z_at_300_k_w_per_m_k": [0.495, 0.529, 0.519], "by_temperature_w_per_m_k": {"100 K": 0.307, "150 K": 0.387, "200 K": 0.442, "250 K": 0.483, "300 K": 0.515, "400 K": 0.56, "500 K": 0.59, "600 K": 0.61}}, "dielectric_response": {"method": "Perturbation theory in r²SCAN+rVV10 by our DFT code, on a shifted 2×2×2 mesh, with the ions' part from the harmonic modes at Γ. One soft mode can dominate that part in a cell.", "known_error": "These weren't themselves checked against measurements. In 356 oxide cells both constants were a median 2% above those of a method in VASP, whose static constant erred by about 25% against measured oxides. That one was 1.6 to 1.8 times too high for five of nine films with much La or Zr, and only 0.4 to 0.6 of the four highest measured constants, those of Nb₂O₅, SrTa₂O₆, LaLuO₃ and a bismuth borate.", "electronic_dielectric_constant": 2.23, "static_dielectric_constant": 5.81, "mean_born_charges_e": {"K": 1.19, "O": -1.54, "P": 3.27, "Si": 3.07}}, "run_times": ["r²SCAN+rVV10 relaxation, perturbation theory with a field and Allen–Feldman sums in our DFT code (103 atoms): 505 s on 16 vCPUs (AMD EPYC)."]}